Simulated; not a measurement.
{"formula": "ZrIrAl", "space_group": "Pnma", "property": "orbital make-up of the electronic states", "method": {"name": "r²SCAN, with Löwdin's projections of the states", "program": "our DFT code", "known_error": "In our tests on 61 crystals, our DFT code and VASP agreed within 0.05 eV on a centre and 1 point on a share nine times in ten, but another choice of orbitals often changes a share by 10 to 60% of itself, and typically moves a centre by 0.1 eV, or by 0.3 for an early metal's d and 0.7 for a metal's p."}, "notes": ["Our DFT code projects the states on free atoms' orbitals, made orthogonal by Löwdin's method, and our own script averages over energy, so counts and shares are approximate.", "A shell's centre is the mean energy of the middle 80% of its filled states, over all its element's atoms, and its marks are the means around their 10% and 90% points. Its count includes its share of the bonds, so a formally empty shell has one too.", "Energies are from the Fermi level, and states are counted down to −12 eV, or −17 for Zr 4d and Al 3p. A shell may have gaps between its marks, so its centre is a mean and needn't be a level. Weight in a distant band can pull a mark far out, and the centre too.", "Densities of states are of both spins, and are converged to about 5%, except beside narrow peaks and in dips. Those at the Fermi level are averaged over about 0.1 eV, so beside a steep edge they take in its tail.", "The rest of the states lies in shells that aren't named, such as most elements' outer s, or in no orbital, as between the atoms. Most metals' empty p shells aren't projected on, so their neighbours' counts and shares take in part of that weight.", "These states are calculated without spin–orbit coupling, which would split Ir 5d."], "values": {"filled_shells": {"Zr 4d": {"electrons_per_atom": 2.9, "centre_eV": -2.8, "lower_mark_eV": -5.5, "upper_mark_eV": -0.5}, "Ir 5d": {"electrons_per_atom": 8.1, "centre_eV": -3.34, "lower_mark_eV": -4.8, "upper_mark_eV": -1.9}, "Al 3p": {"electrons_per_atom": 2.3, "centre_eV": -3.55, "lower_mark_eV": -6.6, "upper_mark_eV": -0.7}}, "states_at_the_fermi_level_per_eV_per_atom": 0.52, "mean_states_per_eV_per_atom_in_ranges_from_the_fermi_level": {"−1.5 to 0 eV": 0.52, "−0.3 to 0 eV": 0.44, "0 to 0.3 eV": 0.58, "0 to 1.5 eV": 0.57}, "shares_at_the_fermi_level_percent": {"Zr 4d": 48, "Al 3p": 21, "Ir 5d": 19, "the rest": 12}, "states_at_the_fermi_level_per_eV_per_atom_of_its_element": {"Zr 4d": 0.75, "Ir 5d": 0.3, "Al 3p": 0.32}}, "structure": {"cell": {"a": 6.434, "b": 4.274, "c": 7.565}, "sites": [["Zr", "4c", 0.0244, 0.25, 0.1796], ["Ir", "4c", 0.2503, 0.25, 0.8876], ["Al", "4c", 0.1416, 0.25, 0.5622]], "relaxed_in": "r²SCAN", "starting_structure": "a calculated one from the Alexandria database"}, "ground_state": {"method": "r²SCAN", "program": "our DFT code", "energy_above_hull_meV_per_atom": 0, "magnetic_order": "none"}, "notes_on_the_results": {"notes": ["Within 1.5 eV of the Fermi level the density of states, per eV and atom and averaged over about 0.1 eV, is highest (0.75) at the upper end of that range. Within 1.5 eV of the Fermi level it is lowest (0.32) at −0.30 eV."]}, "run_times": {"this_property": ["Our DFT code, r²SCAN single point with density of states (12 atoms, 240 k-points, 1,350-point k-mesh for the density of states): 27 s on 16 vCPUs (AMD EPYC)."]}}